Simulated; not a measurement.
{"formula": "Sc4AuAlC2", "space_group": "P-6m2", "property": "electric field gradients and quadrupole couplings", "method": {"name": "r²SCAN", "program": "dft", "known_error": "These runs use the DFT code's usual PAW data, as the ground state did."}, "notes": ["The gradients are for atoms at rest. Vzz is the tensor's principal value of largest size. A coupling is the size of eQVzz/h, for the isotope's tabulated quadrupole moment Q (Stone, IAEA, INDC(NDS)-0833, 2021). A site's number counts its element's sites in the structure's order.", "Spin–orbit coupling is left out, which can move the gradients at and beside Au. In our tests it moved some heavy elements' by next to nothing, and Bi's in Bi₂Se₃ by over half.", "The gradients are those of the magnetic state, whose order, uneven filling of the orbitals or slight distortion can give a site a gradient or an asymmetry that the structure's symmetry forbids. Where it makes a site's atoms differ, the largest is given. An NQR line leaves out the hyperfine field of that order, which would split it."], "caution": "Some of these results are doubtful; see the notes after them.", "structure": {"cell": {"a": 3.348, "c": 14.157}, "sites": [["Sc", "2g", 0, 0, 0.3275], ["Sc", "2h", "1/3", "2/3", 0.1548], ["Au", "1a", 0, 0, 0], ["Al", "1d", "1/3", "2/3", 0.5], ["C", "2i", "2/3", "1/3", 0.2377]], "relaxed_in": "r²SCAN", "starting_structure": "a calculated one from the Open Quantum Materials Database"}, "values": {"sites": {"Sc1": {"Vzz_1e21_V_per_m2": 0.63, "asymmetry": 0.0, "isotope": "45Sc", "quadrupole_coupling_size_MHz": 3.37, "highest_NQR_line_MHz": 0.722}, "Sc2": {"Vzz_1e21_V_per_m2": 2.26, "asymmetry": 0.0, "isotope": "45Sc", "quadrupole_coupling_size_MHz": 12.0, "highest_NQR_line_MHz": 2.57}, "Au": {"Vzz_1e21_V_per_m2": 10.8, "asymmetry": 0.0, "Vzz_axis": "along c", "isotope": "197Au", "quadrupole_coupling_size_MHz": 142, "highest_NQR_line_MHz": 71.1}, "Al": {"Vzz_1e21_V_per_m2": -6.28, "asymmetry": 0.0, "isotope": "27Al", "quadrupole_coupling_size_MHz": 22.3, "highest_NQR_line_MHz": 6.68}, "C": {"Vzz_1e21_V_per_m2": 0.63, "asymmetry": 0.0}}}, "ground_state": {"method": "r²SCAN", "program": "dft", "energy_above_hull_meV_per_atom": 101, "magnetic_order": "ferromagnetic"}, "notes_on_the_results": {"notes": ["By Löwdin's projections in the DFT code, Au's d orbitals hold 9.70 electrons, and dxy + dx²−y² − (dxz + dyz)/2 − dz² is +0.05, with z along the axis of Vzz. These counts move charge from anions to cations, so they compare only between sites with like neighbours, and to about 0.03 electron. A positive imbalance makes Vzz more positive, but uneven p orbitals, which aren't counted, often outweigh it.", "The gradient at Au is less sure than the known error says. Those of linear gold(I) were 11 to 38% too small, and those of square-planar gold(III) up to 1.9 mm/s off, most of all where the measured one is near zero.", "At Sc1, Sc2, Al and C, a coarser mesh of k-points may change the gradient by up to a quarter, or by 0.04 × 10²¹ V/m² where it is small.", "The remaining notes are on the crystal's structure and ground state.", "DFT often gives a metal weak moments that the real one lacks, so this one's may not be real."]}, "run_times": {"this_property": ["r²SCAN single point with electric field gradients (8 atoms, 3,456 k-points, spin-polarised): 8.0 min on 4 vCPUs (Intel Xeon).", "r²SCAN single point with electric field gradients on a coarser k-mesh as a check (8 atoms, 1,805 k-points, spin-polarised): 3.5 min on 4 vCPUs (Intel Xeon).", "r²SCAN single point (8 atoms, 900 k-points, spin-polarised): 58 s on 4 vCPUs (AMD EPYC).", "Together these used 50 vCPU-minutes."]}}